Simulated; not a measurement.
{"subject": "Segregation of Ag in place of Ni to the Σ3 (112)[1-10] symmetric tilt boundary of NiAl (CsCl type)", "series": ["Guests in place of Ni at the Σ3 (112)[1-10] symmetric tilt boundary of NiAl (CsCl type), in which the guest changes", "Ag in place of Ni at the grain boundaries of NiAl (CsCl type), in which the boundary changes"], "method": "Plane-wave PAW r²SCAN, at a cutoff of 480 eV, with no spin–orbit coupling, zero-point energy or entropy. The periodic cell has 176 sites and one guest for every 0.80 nm² of the boundary, 9.5 Å from its images. Its size is fixed, and its second boundary, whose atoms are held, is 13.0 Å away. The learned potential PET-MAD proposed forms at the boundary from 33 starts. r²SCAN relaxed 4 of those forms, mostly the likeliest to be lowest. The perfect crystal, in a cell of 128 sites, was searched likewise. Throughout, the perfect crystal included, the guest replaces one Ni atom. It may prefer another sort of site, which isn't compared here. A guest beside a vacancy wasn't tried, and a large one may lie lower there. Relaxations ran to 0.015 eV/Å, looser than the program's default, on 5 k-points with a Gaussian smearing of 0.25 eV. Each energy is a single point on 29 k-points, at a smearing of 0.15 eV, with a search for lower electronic states, extrapolated to no smearing. In those the program solves a few k-points and interpolates to the rest, which isn't its default, and the search's trials take a coarser mesh. The other cells' meshes are about as dense. The other methods are such single points on r²SCAN's lowest structures, scaled to their own volume of NiAl: PBEsol (360 eV, lengths × 0.9993) and RPBE (360 eV, lengths × 1.0186). Neighbours are an element's atoms up to 1.25 times as far as its nearest. A Bader charge is left out where the program warned that the basins are ill-defined. A segregation energy is a form's energy less that of the guest's lowest form in the perfect crystal, so a negative one means that the boundary binds it. Whether the guest would dissolve or precipitate isn't tested.", "known_errors": "In our tests on 6 cases in conducting compounds, twice the area moved the lowest segregation energy by 0.03 eV on average (3% of the mean size, and at most 0.05 eV), and the change in the work of separation by 0.02 eV on average (2% of the mean size, and at most 0.03 eV). Harder searches on other potentials found a form over 0.05 eV lower, in the bulk or at the boundary, in 1 of 20 random cases, and on the faces in 1 of 20. The wider cells were of NiAl, RuAl and TiN, the searches were in those, ZrN and TaN, and neither had a silicide or an antisite.", "lab_check": "Too few measurements could be compared to pass or fail our segregation energies in conducting compounds. Against the only one, a loosely measured free energy in NiAl, r²SCAN bound the guest too strongly, by 438% of the measured size.", "clean_boundary": {"method": "r²SCAN", "crystal": "CsCl type", "sigma": 3, "disorientation_deg": 60.0, "energy_J_m2": 0.427, "excess_volume_A": 0.12, "work_of_separation_J_m2": 3.9, "roomiest_hole_radius_A": 1.81, "roomiest_hole_radius_in_the_bulk_A": 1.6, "repeat_in_coincidence_cells": 1, "found_by": "A search of 1,011 trials on interatomic potentials, ranked by the learned PET-MAD, varied the grains' slide, the boundary's number of atoms and its repeat, at the crystal's composition. r²SCAN relaxed the lowest candidates, and this is the lowest of those that ended soundly, or the simplest that ties with it."}, "in_the_perfect_crystal": [{"form": "in place of Ni", "r²SCAN": {"site_without_the_guest": {"neighbours": "8 Al at a mean 2.48 Å and 6 Ni at a mean 2.86 Å", "Voronoi_volume_A3": 11.7}, "guest_to_neighbours_A": {"Al": [2.59, 2.59, 2.59, 2.59, 2.59, 2.59, 2.59, 2.59], "Ni": [2.88, 2.88, 2.88, 2.88, 2.88, 2.88]}, "guest_Voronoi_volume_A3": 12.9, "largest_move_of_the_host_A": 0.11, "guest_Bader_charge_e": -1.66}}], "at_the_boundary": [{"form": "in place of Ni, 1.3 Å from the plane", "such_places_per_nm2": 9.96, "r²SCAN": {"site_without_the_guest": {"neighbours": "7 Al at a mean 2.49 Å and 6 Ni at a mean 2.80 Å", "Voronoi_volume_A3": 12.0}, "guest_to_neighbours_A": {"Al": [2.54, 2.58, 2.58, 2.63, 2.63, 2.63, 2.63], "Ni": [2.56, 2.83, 2.84, 2.89, 2.91, 2.91]}, "guest_Voronoi_volume_A3": 13.3, "largest_move_of_the_host_A": 0.15, "segregation_energy_eV": -0.35}}, {"form": "in place of Ni, on the plane (the roomiest site)", "such_places_per_nm2": 4.98, "r²SCAN": {"site_without_the_guest": {"neighbours": "8 Al at a mean 2.52 Å and 6 Ni at a mean 2.88 Å", "Voronoi_volume_A3": 12.3}, "guest_to_neighbours_A": {"Al": [2.54, 2.61, 2.62, 2.63, 2.66, 2.66, 2.66, 2.66], "Ni": [2.86, 2.86, 2.86, 2.86, 2.91, 2.91]}, "guest_Voronoi_volume_A3": 13.4, "largest_move_of_the_host_A": 0.12, "guest_Bader_charge_e": -1.55, "segregation_energy_eV": -0.3}}, {"form": "in place of Ni, 2.4 Å from the plane", "such_places_per_nm2": 9.96, "r²SCAN": {"site_without_the_guest": {"neighbours": "8 Al at a mean 2.48 Å and 6 Ni at a mean 2.88 Å", "Voronoi_volume_A3": 11.8}, "guest_to_neighbours_A": {"Al": [2.54, 2.55, 2.56, 2.58, 2.6, 2.6, 2.6, 2.63], "Ni": [2.85, 2.85, 2.88, 2.92, 2.92, 2.92]}, "guest_Voronoi_volume_A3": 12.9, "largest_move_of_the_host_A": 0.13, "segregation_energy_eV": 0.04}}, {"form": "in place of Ni, 3.6 Å from the plane (the tightest site)", "such_places_per_nm2": 9.96, "r²SCAN": {"site_without_the_guest": {"neighbours": "8 Al at a mean 2.47 Å and 6 Ni at a mean 2.86 Å", "Voronoi_volume_A3": 11.6}, "guest_to_neighbours_A": {"Al": [2.55, 2.55, 2.58, 2.58, 2.58, 2.58, 2.59, 2.59], "Ni": [2.84, 2.85, 2.86, 2.86, 2.91, 2.91]}, "guest_Voronoi_volume_A3": 12.8, "largest_move_of_the_host_A": 0.13, "segregation_energy_eV": 0.13}}], "lowest_form": {"segregation_energy_eV": {"r²SCAN": -0.35, "PBEsol": -0.32, "RPBE": -0.3}, "agreement": "The methods agree on the sign. In r²SCAN, PBEsol and RPBE the boundary binds the guest. They span 0.05 eV, or 14% of the largest."}, "cohesion": {"method": "The cell is parted at a weak cut, though not the weakest, by 13 Å of vacuum, with a dipole correction, and relaxed. The change in the work of separation is the guest's energy on the faces less that in its lowest form at the boundary (Rice and Wang's measure), so a positive one strengthens it and a negative one embrittles it. This is ideal brittle parting, with no plasticity, and it matters only as far as the guest gathers there. r²SCAN relaxed 3 of the potential's forms on the faces.", "lab_check": "Too few measurements could be compared to pass or fail our changes to cohesion in conducting compounds. r²SCAN had the right sign for 0 of 2 guests that mechanical tests find to strengthen NiAl's boundaries, or for 2 of 2 with the guest left where the cut finds it. No other compound was checked.", "with_the_guest_in_its_lowest_form_on_or_just_under_either_face": {"form": "in place of Ni, 0.4 Å beyond the outermost plane of a face that ends in Al and Ni", "r²SCAN": {"site_without_the_guest": {"neighbours": "5 Al at a mean 2.41 Å and 3 Ni at a mean 2.73 Å"}, "guest_off_that_site_A": 0.53, "guest_to_neighbours_A": {"Al": [2.56, 2.64, 2.64, 2.65, 2.75], "Ni": [2.93, 2.93, 3.24]}, "largest_move_of_the_host_A": 0.15, "guest_Bader_charge_e": -0.99, "change_in_work_function_eV": 0.0, "segregation_energy_eV": -1.49}, "change_in_work_of_separation_eV_per_guest": {"r²SCAN": -1.14, "PBEsol": -1.04, "RPBE": -1.09}, "at_this_coverage": {"r²SCAN": {"J_m2": -0.23, "percent_of_the_clean_work": -5.8}}, "agreement": "The methods agree on the sign. In r²SCAN, PBEsol and RPBE it lowers the work of this parting, which may not be the easiest. They span 0.10 eV, or 9% of the largest."}, "with_the_guest_left_where_that_cut_finds_it": "the same form"}, "structure": {"about": "The lowest form at the boundary, relaxed in r²SCAN, in Å, from the guest outwards. The boundary is normal to z.", "cell": [[8.1, 4.96, 0.0], [-8.1, 4.96, 0.0], [0.0, 0.0, 25.951]], "atoms": "Ag 0.00 0.00 0.00; Al 0.00 2.54 -0.15; Ni 0.00 -0.11 2.56; Al -2.10 0.79 -1.28; Al 2.10 0.79 -1.28; Al 0.00 -2.62 -0.15; Al 2.12 -0.95 1.23; Al -2.12 -0.95 1.23; Al 0.00 -0.91 -2.47; Ni 2.06 1.56 1.16; Ni -2.06 1.56 1.16; Ni 0.00 1.58 -2.42; Ni 2.03 -1.71 -1.19; Ni -2.03 -1.71 -1.19; Al 0.00 2.35 2.47; Al 0.00 -2.58 2.48; Ni -2.04 3.25 -1.20; Ni 2.04 3.25 -1.20; Ni -4.06 -0.04 -0.10; Ni 4.06 -0.04 -0.10; Ni -2.03 -0.07 -3.59; Ni 2.03 -0.07 -3.59; Ni 2.02 -3.41 1.16; Ni -2.02 -3.41 1.16; Al 2.04 0.73 3.56; Al -2.04 0.73 3.56; Ni 0.00 -3.39 -2.43; Ni 2.02 -1.75 3.55; Ni -2.02 -1.75 3.55; Al 4.06 2.41 -0.14; Al -4.06 2.41 -0.14; Al 0.00 4.08 -2.42; Ni 4.07 -0.06 2.45; Ni -4.08 -0.06 2.45; Al 2.03 2.42 -3.58; Al -2.03 2.42 -3.58; Al -4.05 -0.89 -2.41; Al 4.05 -0.89 -2.41; Al 0.00 0.76 -4.76; Al -2.02 -2.54 -3.58; Al 2.02 -2.54 -3.58; Al 0.00 -0.94 4.78; Ni 0.00 4.93 -0.10; Ni 0.00 1.53 4.76; Ni 4.08 1.58 -2.44; Ni -4.08 1.58 -2.44; Ni 0.00 -1.74 -4.76; Ni 2.02 3.22 3.52; Ni -2.02 3.22 3.52; Al 4.05 2.38 2.48; Al -4.05 2.38 2.48; Ni 0.00 4.88 2.42; Ni 0.00 3.23 -4.74; Ni 0.00 -3.43 4.76; Al 0.00 4.03 4.72; Al -6.07 0.76 -1.23; Al 6.07 0.76 -1.23; Al 6.07 -0.92 1.17; Al -6.07 -0.92 1.17; Ni 2.03 -0.11 5.92; Ni -2.03 -0.11 5.92; Al -4.05 0.75 -4.76; Al 4.05 0.75 -4.76; Al 4.06 -0.93 4.74; Al -4.06 -0.93 4.74; Al -2.03 -0.89 -5.91; Al 2.03 -0.89 -5.91; Al 0.00 -4.21 -4.76; Ni 4.06 1.54 4.76; Ni -4.06 1.54 4.76; Ni -4.05 -1.73 -4.73; Ni 4.05 -1.73 -4.73; Ni 2.03 1.60 -5.94; Ni -2.03 1.60 -5.94; Al 2.03 2.37 5.89; Al -2.03 2.37 5.89; Al 2.02 -2.59 5.91; Al -2.02 -2.59 5.91; Ni -6.07 -0.07 -3.59; Ni 6.07 -0.07 -3.59; Al 6.09 0.73 3.56; Al -6.09 0.73 3.56; Ni 0.00 -0.07 -7.09; Ni 2.02 -3.36 -5.94; Ni -2.02 -3.36 -5.94; Al 0.00 0.72 7.09; Ni 0.00 -1.77 7.08; Al 0.00 2.40 -7.09; Al 0.00 -2.56 -7.10; Ni 0.00 3.19 7.04; Ni -4.05 -0.07 -7.09; Ni 4.05 -0.07 -7.09; Al 4.06 0.72 7.08; Al -4.06 0.72 7.08; Al 0.00 -4.25 7.09; Ni 4.05 -1.77 7.06; Ni -4.05 -1.77 7.06; Ni 6.08 -0.11 5.91; Ni -6.08 -0.11 5.91; Al 4.05 2.41 -7.09; Al -4.05 2.41 -7.09; Al -6.07 -0.89 -5.91; Al 6.07 -0.89 -5.91; Al 2.03 0.74 -8.26; Al -2.03 0.74 -8.26; Al 2.03 -0.92 8.24; Al -2.03 -0.92 8.24; Ni 0.00 4.89 -7.08; Ni 2.03 1.57 8.26; Ni -2.03 1.57 8.26; Ni -2.03 -1.72 -8.24; Ni 2.03 -1.72 -8.24; Ni -2.02 3.24 -8.23; Ni 2.03 3.24 -8.23; Ni 2.02 -3.39 8.27; Ni -2.02 -3.39 8.27; Ni 0.00 -0.09 9.41; Al 0.00 -0.91 -9.43; Ni 0.00 1.55 -9.46; Al 0.00 2.39 9.42; Al 0.00 -2.58 9.43; Ni 0.00 -3.41 -9.46; Ni 4.05 -0.09 9.41; Ni -4.05 -0.09 9.41; Al 0.00 4.04 -9.43; Al 6.08 -0.92 8.23; Al -6.08 -0.92 8.24; Al 6.08 0.74 -8.26; Al -6.08 0.74 -8.26; Al -4.05 -0.91 -9.43; Al 4.05 -0.91 -9.43; Ni 4.05 1.56 -9.46; Ni -4.05 1.56 -9.46; Al 4.05 2.39 9.42; Al -4.05 2.39 9.42; Ni 0.00 4.87 9.41; Ni -2.02 -0.13 -10.55; Ni 2.03 -0.13 -10.55; Al 2.03 0.73 10.58; Al -2.03 0.73 10.58; Ni -2.03 -1.73 10.56; Ni 2.03 -1.73 10.56; Al -2.02 2.39 -10.50; Al 2.03 2.39 -10.50; Al -2.02 -2.58 -10.50; Al 2.03 -2.58 -10.50; Ni -2.02 3.23 10.56; Ni 2.02 3.23 10.56; Al 0.00 -0.92 11.76; Al 0.00 0.74 -11.81; Ni 0.00 1.55 11.79; Ni 0.00 -1.74 -11.81; Ni -6.07 -0.13 -10.55; Ni 6.08 -0.13 -10.55; Al 6.08 0.73 10.59; Al -6.08 0.73 10.59; Ni 0.00 3.22 -11.81; Ni 0.00 -3.41 11.79; Al 0.00 4.04 11.76; Al -4.05 -0.92 11.76; Al 4.05 -0.92 11.76; Al -4.05 0.74 -11.81; Al 4.05 0.74 -11.81; Al 0.00 -4.22 -11.81; Ni 4.05 1.55 11.79; Ni -4.05 1.55 11.79; Ni -4.05 -1.74 -11.81; Ni 4.05 -1.74 -11.81; Ni -2.02 -0.13 12.88; Ni 2.03 -0.13 12.88; Al -2.02 2.39 12.83; Al 2.03 2.39 12.83; Al -2.02 -2.58 12.83; Al 2.03 -2.58 12.83; Ni -6.07 -0.13 12.88; Ni 6.08 -0.13 12.88"}, "run_times": ["relaxations with the learned potential PET-MAD, which propose the guest's sites, 3 runs (128 to 176 atoms): 53 to 138 s each on 16 vCPUs (AMD EPYC).", "r²SCAN relaxation, 9 runs (128 to 176 atoms): 86 to 403 s each on 8 vCPUs (AMD EPYC).", "r²SCAN single point, with a search for lower electronic states, in the DFT code, 9 runs (128 to 176 atoms): 30 to 73 s each on one H200.", "PBEsol stresses of the perfect crystal, for its lattice, in the DFT code (2 atoms): 5 s on 16 vCPUs (AMD EPYC).", "PBEsol single point, with a search for lower electronic states, in the DFT code, 2 runs (128 to 176 atoms): 20 to 25 s each on one H100.", "PBEsol single point, with a search for lower electronic states, in the DFT code, 3 runs (128 to 176 atoms): 56 to 456 s each on 16 vCPUs (AMD EPYC).", "RPBE stresses of the perfect crystal, for its lattice, in the DFT code (2 atoms): 7 s on 16 vCPUs (AMD EPYC).", "RPBE single point, with a search for lower electronic states, in the DFT code, 3 runs (128 to 176 atoms): 25 to 30 s each on one H200.", "RPBE single point, with a search for lower electronic states, in the DFT code, 3 runs (128 to 176 atoms): 88 to 394 s each on 16 vCPUs (AMD EPYC).", "r²SCAN single point, with a search for lower electronic states, in the DFT code (176 atoms): 49 s on one H100.", "r²SCAN relaxation, 3 runs (176 atoms): 224 to 473 s each on 16 vCPUs (AMD EPYC, Intel Xeon).", "r²SCAN relaxation (176 atoms): 17 s on one H200.", "PBEsol single point, with a search for lower electronic states, in the DFT code (176 atoms): 34 s on one H200."]}